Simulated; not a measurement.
{"step": "Mo((CH3)3CNH)((CH3)3CN)(NH2)* → Mo((CH3)3CNH)((CH3)3CN)(NH)* + H*", "face": "β-Mo₂N(001)", "about": "Part of a network of reactions for the thermal atomic layer deposition of Mo2N on itself. The slab was cut from the crystal at rev-vdW-DF2's lattice (a = 4.244, c = 7.987 Å), and is 10.3 Å thick, with its lowest 67% of atoms held and Mo and N outermost. In rev-vdW-DF2 it had the lowest surface energy of 12 endings with the film's own formula, of 8 low-index faces that aren't polar, each in its smallest cell. In rev-vdW-DF2's tests of this slab with Cl, CO and an adatom, a finer k-mesh than the energies' moved an energy of adsorption by up to 0.03 eV (1.3%), a wider cell (where the site was the same) by 0.01 eV (0.4%), and more held layers by 0.01 eV (0.6%), where the percentages are of those energies' mean size. In rev-vdW-DF2 3.5% of the bulk crystal's phonon modes are imaginary, down to 125i cm⁻¹, so it may distort, though this slab didn't. By that functional's static energies this ending would take up more N wherever the film is stable, so a lone fragment here binds to a face that would probably be partly covered. Vibrations are taken on a rigid slab, so by the reduced mass the stretch of a bond to one of its N, other than H's, can be a quarter or more too low. The film is taken to be this form of the crystal, though it may grow in another, or be amorphous.", "method": "Plane-wave PAW DFT in our DFT code. rev-vdW-DF2 made the structures and vibrations, from starts that learned potentials proposed, and r²SCAN+rVV10, optB88-vdW and RPBE are single points on those structures. optB88-vdW is close kin to rev-vdW-DF2, so their agreement shows little, and RPBE has no dispersion, so it binds large fragments too weakly. A star marks what is adsorbed. Each fragment is alone in its cell on a clean face, where a film that grows is crowded and rough. Energies are electronic, with no zero-point energy unless they say so. The slab is Mo108N54, with its lowest 108 atoms held, in a cell of 1.62 nm² by 30 Å, with a dipole correction. Its k-mesh is 2×2 shifted for structures and 2×2 shifted for energies, which are extrapolated from a Gaussian smearing of 0.2 eV. Each energy had a search for lower electronic states. rev-vdW-DF2's also tested for a magnet, and the other methods have spin only where it found one. Wavenumbers are with the slab held still, so by the reduced mass the stretch of a bond to one of its atoms is too low, by up to about half where that atom is much the lighter. Reactants and products are each at their lowest found, and apart, from runs that aren't among those timed here. Atoms count as bonded within 1.22 times the sum of their covalent radii plus 0.1 Å, and hollows of different stacking aren't told apart.", "search": "The learned potential PET-MAD began 18 scans and 40 guesses with the bonds half made, and refined the lowest, which it also tried at 24 other places. Another learned potential climbed from 32 copies of the lowest tops. DFT tried 4 of the lowest paths, and a lower one may exist. Moves between sites and conformers are taken to be faster than the step. One calculator jumped between all these structures, which is the likely cause of any warning on its trajectory's energy.", "known_errors": ["Against 15 barriers of small molecules on Ru, Rh, Ir and NiAl, derived from measurements (three are those of functionals that match molecular beams, one of them RPBE), the mean absolute error was 0.41 eV (46% of the mean size) in rev-vdW-DF2, 0.50 (55%) in r²SCAN+rVV10, 0.35 (39%) in optB88-vdW and 0.16 (18%) in RPBE. On average rev-vdW-DF2 put the 7 from the gas 0.56 eV (77%) too low, the 5 splittings on the surface 0.29 eV (31%) too low and the 3 recombinations 0.28 eV (22%) too high. In rev-vdW-DF2, 29 differences between them of over 0.2 eV (0.87 on average) were 58% off, and 86% had the right sign. So rev-vdW-DF2 missed our pass mark (0.2 eV and 25%, with differences under 50% off and 85% right in sign). RPBE met it. Trends between faces are barely tested. No measured case had a halogen, a precursor or a large ligand, or was on Mo or a silicide.", "In all 26 whole reactions that were checked against tabulated enthalpies (of metal halides, carbonyls and RuO₄), all four methods put the way from the gaseous precursor to the film too far uphill, by a mean 1.6 to 1.9 eV a molecule (47% to 57% of the mean size). Their spread doesn't show this error, and how it's shared among the steps is unknown.", "A random 162 steps were searched again on PET-MAD alone, about three times as hard and from another seed. In rev-vdW-DF2 its top was over 0.1 eV lower (about 14% of a typical barrier) in 24, and that much higher in 11. Only 10 of the lower ones were converged saddles that lead to the products, and those were at most 0.5 eV lower.", "As a test of the program alone, VASP made r²SCAN+rVV10 single points on the same structures for 1099 steps of smaller fragments without spin. Its barriers differed from our DFT code's by a mean 0.004 eV (0.6% of their mean size), and by at most 0.03."], "outcome": "The top is a saddle that was converged on DFT's forces, with a negative curvature along its mode. DFT relaxations from its two sides gave the structures before and after it. Those could stop at 0.05 eV/Å, so either may be a shelf and no true minimum.", "top_above_the_reactants_eV": {"rev-vdW-DF2": 1.18, "r²SCAN+rVV10": 1.31, "optB88-vdW": 1.18, "RPBE": 1.05, "range": "0.26 eV, 22% of their mean size (0.13 eV without RPBE)"}, "reaction_energy_eV": {"rev-vdW-DF2": -0.07, "r²SCAN+rVV10": 0.03, "optB88-vdW": -0.07, "RPBE": -0.22, "range": "0.25 eV, of values near zero (0.10 eV without RPBE)", "signs": "too near zero to tell"}, "rates": {"about": "By transition-state theory, at kT/h over the highest in free energy of the top and the two sides, with no tunnelling, diffusion or count of equivalent paths. Where two fragments meet, a constant is per site, and is to be multiplied by both coverages. The adsorbate's atoms vibrate harmonically on a rigid slab, with imaginary modes and those under 50 cm⁻¹ raised to that, which understates the entropy of what is loosely bound.", "°C": [200, 300, 400], "forward": {"rev-vdW-DF2_zero_point_change_to_the_top_eV": -0.25, "rev-vdW-DF2_prefactor_over_the_top_at_300_°C_per_s": "5.6e+13", "log10_rate_constant_per_s": {"rev-vdW-DF2": [3.7, 5.6, 6.9], "r²SCAN+rVV10": [2.4, 4.5, 5.9], "optB88-vdW": [3.7, 5.6, 6.9], "RPBE": [5.2, 6.7, 7.9], "range": [2.8, 2.2, 2.0], "range_without_RPBE": [1.3, 1.1, 1.0]}}, "backward": {"rev-vdW-DF2_zero_point_change_to_the_top_eV": -0.02, "rev-vdW-DF2_prefactor_over_the_top_at_300_°C_per_s": "1.2e+13", "log10_rate_constant_per_s": {"rev-vdW-DF2": [-0.1, 2.2, 3.9], "r²SCAN+rVV10": [-0.4, 2.0, 3.6], "optB88-vdW": [-0.1, 2.2, 3.9], "RPBE": [-0.4, 2.0, 3.7], "range": [0.3, 0.2, 0.3], "range_without_RPBE": [0.3, 0.2, 0.3]}}}, "in_rev-vdW-DF2": {"apart": {"Mo((CH3)3CNH)((CH3)3CN)(NH2)*": "Mo to 4 Mo; N to 1 Mo (×3)", "Mo((CH3)3CNH)((CH3)3CN)(NH)*": "Mo to 4 Mo; N to 1 Mo (×3)", "H*": "H to 4 Mo"}, "along_the_path": {"before": {"eV_against_the_top_on_the_structures_mesh": -1.03, "parting_N31–H33_Å": 1.03, "bonded": "Mo to 4 Mo; N to 1 Mo (×3)"}, "top": {"eV_against_the_top_on_the_structures_mesh": 0.0, "parting_N31–H33_Å": 1.41, "bonded": "Mo to 4 Mo; N to 1 Mo (×3); H to 2 Mo"}, "after": {"eV_against_the_top_on_the_structures_mesh": -1.06, "parting_N31–H33_Å": 2.79, "bonded": "Mo to 4 Mo; N to 1 Mo (×3); H to 4 Mo"}}, "at_the_top": {"bonds_to_the_slab_Å": {"Mo1–Mo(s)": [2.7, 2.77, 2.83, 3.17], "N15–Mo(s)": [2.18], "N30–Mo(s)": [2.06], "N31–Mo(s)": [2.11], "H33–Mo(s)": [2.0, 2.16]}, "own_bonds_Å": {"C2–C6": 1.53, "C6–C7": 1.54, "C6–C11": 1.54, "Mo1–N15": 2.16, "C6–N15": 1.49, "C17–C21": 1.54, "C21–C22": 1.54, "C21–C26": 1.54, "Mo1–N30": 1.9, "C21–N30": 1.46, "Mo1–N31": 1.95}, "bader_charge_e": -0.93, "bader_charges_e": {"Mo1": 1.2, "C2": -0.0, "C6": 0.35, "C7": 0.02, "C11": 0.0, "N15": -1.15, "C17": 0.02, "C21": 0.38, "C22": 0.01, "C26": 0.01, "N30": -1.15, "N31": -1.1}, "work_function_eV": {"clean": 4.16, "with_it": 3.31}, "d_band_centre_of_the_bonded_atoms_when_clean_eV": -0.32, "largest_move_of_a_slab_atom_Å": 0.18, "wavenumbers_cm-1": "1295i 51 57 65 66 74 90 109 127 159 180 188 204 217 236 241 254 255 275 286 289 323 351 352 368 384 387 391 462 485 499 529 546 555 608 622 640 745 760 774 845 874 880 891 897 918 921 922 985 987 995 1007 1012 1147 1156 1168 1180 1187 1191 1198 1298 1302 1323 1327 1342 1350 1366 1392 1403 1413 1418 1421 1426 1427 1435 1441 1445 1448 1454 2739 2780 2881 2916 2918 2927 2949 2961 2966 2981 2986 2992 2996 2999 3002 3008 3009 3015 3274 3321", "structure_Å": "Mo1 0.00 0.00 1.75; C2 -2.42 -1.72 3.30; H3 -2.04 -0.75 3.69; H4 -2.98 -1.53 2.38; H5 -3.11 -2.13 4.05; C6 -1.26 -2.69 3.06; C7 -0.44 -2.86 4.35; H8 -0.01 -1.89 4.66; H9 -1.08 -3.23 5.17; H10 0.38 -3.57 4.20; C11 -1.81 -4.06 2.64; H12 -2.61 -3.94 1.87; H13 -1.00 -4.72 2.28; H14 -2.32 -4.56 3.48; N15 -0.34 -2.12 2.02; H16 0.60 -2.51 2.20; C17 0.52 3.68 3.15; H18 1.45 3.10 3.32; H19 0.40 4.39 3.98; H20 0.64 4.26 2.22; C21 -0.69 2.75 3.04; C22 -1.96 3.58 2.81; H23 -1.81 4.26 1.94; H24 -2.84 2.94 2.63; H25 -2.18 4.24 3.67; C26 -0.85 1.95 4.35; H27 -1.76 1.33 4.31; H28 -0.93 2.62 5.22; H29 0.02 1.30 4.50; N30 -0.47 1.83 1.93; N31 1.94 -0.07 1.83; H32 2.49 0.64 2.33; H33 3.00 -0.72 1.15; Mo(s) -2.41 -0.01 -0.30; Mo(s) 1.78 -0.02 -0.28; Mo(s) -0.46 -2.05 -0.15; Mo(s) -0.36 2.01 -0.12; Mo(s) 3.92 -2.08 -0.23"}}, "notes": ["Whatever has over nine atoms other than H is in a wider cell than the rest. Each energy is taken against its own cell's clean slab."], "doubts": ["Some of these results are doubtful; see the notes after them."], "notes_on_the_results": {"doubts": ["Mo((CH3)3CNH)((CH3)3CN)(NH2)* had the program's warning on its electronic state: density in vacuum."]}, "run_times": ["a search for a fragment's poses with the learned potential PET-MAD (195 atoms): 1,765 s on 16 vCPUs (AMD EPYC).", "a search for a step's saddles with the learned potential PET-MAD (195 atoms): 803 s on 16 vCPUs (AMD EPYC).", "rev-vdW-DF2 search for a saddle and its ends in our DFT code, with the learned potential PET-MAD choosing the steps, 2 runs (195 atoms): 3,427 to 7,132 s each on 16 vCPUs (AMD EPYC, Intel Xeon).", "rev-vdW-DF2 relaxation of a slab in our DFT code (162 atoms): 446 s on 16 vCPUs (Intel Xeon).", "rev-vdW-DF2 single point on a slab in our DFT code, with a search for lower electronic states, 3 runs (162 to 195 atoms): 199 to 1,102 s each on 16 vCPUs (AMD EPYC, Intel Xeon).", "r²SCAN+rVV10 single point on a slab in our DFT code, with a search for lower electronic states, 2 runs (162 to 195 atoms): 519 to 599 s each on 16 vCPUs (Intel Xeon).", "optB88-vdW single point on a slab in our DFT code, with a search for lower electronic states, 2 runs (162 to 195 atoms): 121 to 126 s each on 16 vCPUs (AMD EPYC).", "RPBE single point on a slab in our DFT code, with a search for lower electronic states, 2 runs (162 to 195 atoms): 101 to 205 s each on 16 vCPUs (Intel Xeon).", "searches for saddles and their ends with a learned potential, and not DFT (195 atoms): 26 s on one shared H100.", "rev-vdW-DF2 force constants of an adsorbate by finite differences in our DFT code, 6 runs (195 atoms): 1,442 to 9,290 s each on 16 vCPUs (AMD EPYC, Intel Xeon)."]}